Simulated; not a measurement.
{"formula": "Cu2HgSiTe3Se", "space_group": "Cm", "property": "surface energy and band edges", "of": {"face": "(0 1 0)", "terminations": ["CuTe, with CuTe at 0.31 Å beneath it as cut", "HgSiTeSe, with CuTe at 1.98 Å beneath it as cut"]}, "method": {"name": "r²SCAN+rVV10 on a slab", "program": "dft"}, "notes": ["The cut breaks 2.0 Cu–Se (2.41 Å), 2.0 Cu–Te (2.57 Å), 2.0 Hg–Te (2.80 Å) and 2.0 Si–Te (2.54 Å) bonds per nm², for the two new faces together.", "The slab's two sides differ, so its energy and stress are their means, and any pair of numbers is in the order of the terminations.", "The slab is bare and stoichiometric. A learned potential (PET-OMat) chose its cut.", "The values leave out spin–orbit coupling.", "The remaining notes are on the crystal's structure and ground state.", "r²SCAN+rVV10 puts Cu's and Ag's filled d levels too high, so such a compound's gap is typically 0.6 to 1.1 eV too narrow, and can close.", "With spin–orbit coupling a gap in r²SCAN+rVV10 is usually too narrow, so it needn't be nearer the real one than the gap without."], "caution": "Some of these results are doubtful; see the notes after them.", "structure": {"cell": {"a": 8.51, "b": 8.543, "c": 7.121, "beta": 126.05}, "sites": [["Cu", "4b", 0, 0.2365, 0], ["Hg", "2a", 0.5011, 0, 0.4891], ["Si", "2a", 0.0069, 0, 0.4757], ["Te", "2a", 0.6368, 0, 0.2091], ["Te", "4b", 0.1328, 0.2275, 0.7585], ["Se", "2a", 0.0989, 0, 0.2275]], "relaxed_in": "r²SCAN+rVV10", "starting_structure": "a calculated one from the Open Quantum Materials Database", "slab": {"atoms": 40, "thickness_A": 21.4, "surface_cell": {"a": 7.12, "b": 7.2, "gamma": 107.1}}}, "values": {"mean_surface_energy_J_per_m2": null, "ionisation_energy_eV": null, "electron_affinity_eV": null}, "ground_state": {"method": "r²SCAN+rVV10", "program": "dft", "energy_above_hull_meV_per_atom": 23, "magnetic_order": "none"}, "notes_on_the_results": {"notes": ["As cut, the slab seems to have an electric field inside, from a polar cut or from charge that passes between its sides, and it wasn't relaxed. Another termination of this face needn't have one. Such a field tilts a slab's levels, and makes its energy depend on its thickness. So its figures are unreliable, and none is given as a value."], "on_the_method": {"known_error": "None applies, since it gives no value."}}, "run_times": {"this_property": ["The learned potential PET-OMat, first guess at the structure, which DFT may not use (8 atoms): 10 s on 4 vCPUs (AMD EPYC).", "The learned potential PET-OMat, screening and relaxations of candidate slabs, 4 runs (at most 128 atoms): from 47 s (1 face) to 5.2 min (13 faces) on 16 vCPUs, summing to 8.7 min.", "r²SCAN+rVV10 single point, 21 runs: from 26 s (32 atoms, 20 k-points, cell with vacuum) to 3.0 min (64 atoms, 12 k-points, cell with vacuum) on 16 vCPUs, summing to 25 min.", "r²SCAN+rVV10 single point, 4 runs: from 29 s (24 atoms, 9 k-points, cell with vacuum) to 4.6 min (8 atoms, 936 k-points) on 4 vCPUs, summing to 6.9 min.", "r²SCAN+rVV10 single point, 4 runs: from 23 s (8 atoms, 128 k-points) to 1.7 min (24 atoms, 16 k-points, cell with vacuum) on 4 vCPUs, summing to 3.5 min.", "r²SCAN+rVV10 single point, 2 runs: 4 s (16 atoms, 84 k-points) and 5 s (48 atoms, 12 k-points, cell with vacuum) on one H100 GPU.", "r²SCAN+rVV10 relaxation in a fixed cell, 4 runs (cell with vacuum): from 55 s (48 atoms, 8 k-points, 6 steps) to 1.9 min (64 atoms, 8 k-points, 7 steps) on 16 vCPUs (AMD EPYC), summing to 5.8 min.", "r²SCAN+rVV10 single point with band energies, 3 runs (cell with vacuum): from 2.1 min (40 atoms, 16 k-points, bands at 20 k-points) to 6.0 min (64 atoms, 12 k-points, bands at 17 k-points) on 16 vCPUs (Intel Xeon), summing to 13 min.", "r²SCAN+rVV10 single point with band energies, 2 runs (8 atoms, bands at 1 k-point): 28 s (100 k-points) and 29 s (75 k-points) on 4 vCPUs (Intel Xeon).", "HSE06 single point with band energies, 2 runs (8 atoms, 75 k-points): 35 s (bands at 5 k-points) and 41 s (bands at 2 k-points) on 16 vCPUs (AMD EPYC).", "HSE06 single point (8 atoms, 75 k-points): 67 s on 16 vCPUs (AMD EPYC).", "HSE06 single point, 3 runs (cell with vacuum): from 2.1 min (24 atoms, 9 k-points) to 12 min (48 atoms, 6 k-points) on 16 vCPUs (Intel Xeon), summing to 24 min.", "r²SCAN+rVV10 relaxation in a fixed cell, 2 runs (cell with vacuum): 6 s (24 atoms, 16 k-points, 9 steps) and 7 s (48 atoms, 8 k-points, 7 steps) on one H100 GPU.", "Together these used 22 vCPU-hours and 22 s of an H100.", "These runs were for 7 cuts of its faces together."]}}